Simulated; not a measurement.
{"formula": "Mg3CdTe4", "space_group": "P-43m", "property": "a dopant's or impurity's charge states, levels and formation energy", "of": {"defect": "Ir on Mg's site"}, "series": ["Guests on Mg's site in Mg3CdTe4 (P-43m)", "Ir on Mg's site in different crystals"], "results": {"r²SCAN+rVV10": {"method": {"name": "r²SCAN+rVV10 supercell at one k-point, searched from several starting structures in PBEsol, corrected for its size, and set against HSE06's band edges, with the energies of the states that are stable or nearly so from a larger supercell of 96 atoms", "program": "VASP 6.6.1 for the supercells and the alignment of the band edges, and our DFT code for the host's permittivities, gap in HSE06 and competing phases, with our own scripts for the search, the relaxations and the size correction", "known_error": "As it's run here, against 33 measured levels of 4d and 5d metals on a site (21 in Si or Ge), this method was 0.18 eV off on average, or 14% of the gap (35% at worst), and mostly too high, where guessing mid-gap is 26% off. Any that it didn't find in the gap (5) count as at its edge. That passed our mark. The tests of the method as it's run here weren't blind: the calculation, and our rules for which values count, were refined after results on those cases had been seen, though nothing was fitted to them. Formation energies were checked only for 8 interstitial 3d metals in Si, and were 0.43 eV (16%) from measured ones on average, and mostly too low.", "formation_energies": "They are VASP's, all raised by 0.06 eV, which is our DFT code's difference from it on single points at a charge of 0, each with its own elements. That is because VASP's PAW files here are lighter."}, "values": {"host_band_gap_in_HSE06_eV": 2.75, "stable_charges": [2, 1, 0, -1], "transition_levels": [{"charges": "+2/+1", "above_valence_band_eV": 0.36, "below_conduction_band_eV": 2.39}, {"charges": "+1/0", "above_valence_band_eV": 0.87, "below_conduction_band_eV": 1.88}, {"charges": "0/-1", "above_valence_band_eV": 2.08, "below_conduction_band_eV": 0.67}], "formation_energy_with_fermi_level_at_valence_band_top_eV": {"+3": 1.69, "+2": 1.58, "+1": 1.94, "0": 2.81, "-1": 4.89, "-2": 8.02}, "formation_energy_with_fermi_level_in_mid_gap_eV": 2.81, "growth_for_these_energies": {"favours_the_defect": "most", "chemical_potentials_from_elements_at_0_K_eV": {"Ir": 0.0, "Mg": -1.54}, "in_equilibrium_with": ["elemental Ir", "solid IrTe₂ from the Materials Project", "solid MgTe from the Materials Project"]}, "unpaired_electrons": {"+2": 1, "+1": null, "0": 3, "-1": 2}, "capture_of_a_carrier": {"charge_before": 1, "captures": "electron", "zero_phonon_line_eV": 1.88, "relaxation_energy_eV": 0.3, "mean_phonon_energy_meV": 19, "huang_rhys_factor": 16.1, "classical_barrier_to_nonradiative_capture_eV": 2.07, "emission_peak_if_radiative_eV": 1.58, "emission_width_at_300_K_eV": 0.3}}, "bader_charges": {"method": "Bader's partition of r²SCAN+rVV10's density in our DFT code, on VASP's structures and spins, in units of e. They are usually much smaller than formal charges.", "by_the_cell's_charge": {"+2": {"guest": -0.17, "atom_that_it_replaces": 1.6, "nearest_neighbours": [{"element": "Te", "count": 4, "mean_charge": -0.63, "in_the_perfect_crystal": -1.36}]}, "+1": {"guest": -0.13, "atom_that_it_replaces": 1.6, "nearest_neighbours": [{"element": "Te", "count": 4, "mean_charge": -0.77, "in_the_perfect_crystal": -1.36}]}, "0": {"guest": -0.11, "atom_that_it_replaces": 1.6, "nearest_neighbours": [{"element": "Te", "count": 4, "mean_charge": -0.92, "in_the_perfect_crystal": -1.36}]}, "−1": {"guest": -0.28, "atom_that_it_replaces": 1.6, "nearest_neighbours": [{"element": "Te", "count": 4, "mean_charge": -0.98, "in_the_perfect_crystal": -1.36}]}}}, "second_code": {"method": "Our DFT code repeated the stable states in r²SCAN+rVV10 as single points on VASP's structures and spins, with its own PAW files and its own energies of the elements. It then searched each for a lower electronic state, with the spin free and the atoms held. The structures, the band edges, any change in a larger supercell and any hydrogen-like estimate are taken from the first calculation, so those aren't checked.", "levels_above_valence_band": {"(+2/+1)": {"VASP_eV": 0.36, "dft_eV": 0.36, "difference_as_percent_of_the_gap": 0.0}, "(+1/0)": {"VASP_eV": 0.87, "dft_eV": 0.87, "difference_as_percent_of_the_gap": 0.0}, "(0/−1)": {"VASP_eV": 2.08, "dft_eV": 2.09, "difference_as_percent_of_the_gap": 0.3}}, "formation_energy_from_the_elements_in_mid_gap": {"VASP_eV": 4.29, "dft_eV": 4.36, "difference_as_percent": 1.4}, "search_by_charge": {"+2": "It found no state more than 0.05 eV lower.", "+1": "It found no state more than 0.05 eV lower.", "0": "It found no state more than 0.05 eV lower.", "−1": "It found no state more than 0.05 eV lower."}}}, "HSE06": {"method": {"name": "HSE06 supercell at one k-point, with the atoms relaxed from where r²SCAN+rVV10 left them after a search in PBEsol, and corrected for its size, with r²SCAN+rVV10's changes of energy in a larger supercell of 96 atoms", "program": "Our DFT code, after the semilocal runs in VASP 6.6.1, with our own scripts for the search, the relaxations and the size correction", "known_error": "As it's run here, against 33 measured levels of 4d and 5d metals on a site (21 in Si or Ge), this method was 0.12 eV off on average, or 10% of the gap (32% at worst), and mostly too high, where guessing mid-gap is 26% off. Any that it didn't find in the gap (6) count as at its edge. That passed our mark. The tests of the method as it's run here weren't blind: the calculation, and our rules for which values count, were refined after results on those cases had been seen, though nothing was fitted to them."}, "values": {"host_band_gap_eV": 2.75, "stable_charges": [2, 1, 0, -1], "transition_levels": [{"charges": "+2/+1", "above_valence_band_eV": 0.2, "below_conduction_band_eV": 2.56}, {"charges": "+1/0", "above_valence_band_eV": 0.72, "below_conduction_band_eV": 2.03}, {"charges": "0/-1", "above_valence_band_eV": 2.02, "below_conduction_band_eV": 0.73}]}}, "DD-RSH-CAM": {"method": {"name": "DD-RSH-CAM supercell at one k-point, with the atoms relaxed from where r²SCAN+rVV10 left them after a search in PBEsol, and corrected for its size, with r²SCAN+rVV10's changes of energy in a larger supercell of 96 atoms", "program": "Our DFT code, after the semilocal runs in VASP 6.6.1, with our own scripts for the search, the relaxations and the size correction", "known_error": "As it's run here, against 31 measured levels of 4d and 5d metals on a site (21 in Si or Ge), this method was 0.17 eV off on average, or 13% of the gap (32% at worst), and mostly too high, where guessing mid-gap is 25% off. Any that it didn't find in the gap (6) count as at its edge. That passed our mark. It gave no value for 2 more. The tests of the method as it's run here weren't blind: the calculation, and our rules for which values count, were refined after results on those cases had been seen, though nothing was fitted to them."}, "values": {"host_band_gap_eV": 3.35, "stable_charges": [2, 1, 0, -1], "transition_levels": [{"charges": "+2/+1", "above_valence_band_eV": 0.31, "below_conduction_band_eV": 3.05}, {"charges": "+1/0", "above_valence_band_eV": 0.76, "below_conduction_band_eV": 2.6}, {"charges": "0/-1", "above_valence_band_eV": 2.35, "below_conduction_band_eV": 1.0}], "capture_of_a_carrier": {"charge_before": -1, "captures": "hole", "zero_phonon_line_eV": 2.35, "relaxation_energy_eV": 0.36, "mean_phonon_energy_meV": 17, "huang_rhys_factor": 21.1, "classical_barrier_to_nonradiative_capture_eV": 2.81, "emission_peak_if_radiative_eV": 2.0, "emission_width_at_300_K_eV": 0.32}}}}, "formation_energy_from_the_elements_in_mid_gap": {"about": "The guest comes from its element at 0 K, and any atom that it replaces returns to its own, so no compound limits their chemical potentials. The Fermi level is in the middle of HSE06's gap, and each method has its own lowest charge there. The elements have r²SCAN's structures and magnetic orders in each method, but for weak moments and moves worth under 0.05 eV, and any change that r²SCAN found in a larger supercell is added in each. Unless it's noted otherwise, the r²SCAN and rev-vdW-DF2 values are VASP's, shifted by our DFT code's difference from it on single points in r²SCAN. The HSE06 value comes from the same code and supercells as its levels, with no dispersion forces. The rev-vdW-DF2 value comes from single points in VASP on r²SCAN's structures and spins, at each charge within 0.5 eV of the lowest in r²SCAN. HSE06's and rev-vdW-DF2's formation energies haven't been checked against measurements. HSE06's value rests on elemental Ir, and a hybrid is poorly suited to a metal with partly filled d bands.", "r²SCAN+rVV10": {"program": "VASP, shifted towards our DFT code", "charge": 0, "energy_eV": 4.36}, "HSE06": {"program": "our DFT code", "charge": 0, "energy_eV": 3.82, "by_charge_with_fermi_level_at_valence_band_top_eV": {"+2": 2.9, "+1": 3.1, "0": 3.82, "−1": 5.84}}, "rev-vdW-DF2": {"program": "VASP, shifted towards our DFT code", "charge": 0, "energy_eV": 4.39}, "agreement": {"on_the_sign": "they agree", "spread_eV": 0.57, "spread_as_percent_of_the_mean_size": 14}}, "explaining_quantities": {"about": "These are for the first supercell, and the charges that came out stable, except those whose energy is only an estimate. Each functional relaxes from the last one's structure, and stops once it's predicted to gain under 8 meV more (16 in r²SCAN, after its first step), so distances may be a few hundredths of an Å off its own minimum, or still the last one's. One k-point can split bonds that should be equal, by as much as 6% for a soft centre in a narrow gap, and so a splitting of that size doesn't show a real distortion. A guest's move off its site may be false too. Orbitals are Kohn–Sham ones at the supercell's one k-point, which misses the band edges, and count from that functional's own valence-band top with no correction for the cell's charge, so they aren't transition levels. The nearest atoms needn't all be bonded.", "host_band_edges_on_r²SCAN+rVV10's_structure_with_the_mean_potentials_aligned": {"r²SCAN+rVV10": {"valence_band_top_eV": 0.0, "conduction_band_bottom_eV": 2.4}, "HSE06": {"valence_band_top_eV": -0.29, "conduction_band_bottom_eV": 2.46}}, "host_static_permittivity_in_r²SCAN_principal_values": [7.9, 7.9, 7.9], "r²SCAN+rVV10": {"moments_and_shares": "within VASP's atomic spheres", "nearest_atoms_of_the_replaced_atom_Å": {"Te": [2.79, 2.78, 2.79, 2.79]}, "by_charge": {"+2": {"nearest_atoms_Å": {"Te": [2.57, 2.57, 2.59, 2.59]}, "guest_off_its_site_Å": 0.1, "largest_move_of_a_host_atom_Å": 0.28, "the_cell's_moment_μB": 1, "moment_on_the_guest_μB": 0.48, "highest_filled_orbital": {"eV": 0.09, "percent_on_the_guest": 42}, "lowest_empty_orbital": {"eV": 0.58, "percent_on_the_guest": 51}}, "+1": {"is_settled": false, "nearest_atoms_Å": {"Te": [2.62, 2.62, 2.62, 2.62]}, "guest_off_its_site_Å": 0.02, "largest_move_of_a_host_atom_Å": 0.24, "the_cell's_moment_μB": 2, "moment_on_the_guest_μB": 1.07, "highest_filled_orbital": {"eV": 0.35, "percent_on_the_guest": 46}, "lowest_empty_orbital": {"eV": 0.86, "percent_on_the_guest": 52}}, "0": {"nearest_atoms_Å": {"Te": [2.67, 2.67, 2.67, 2.67]}, "guest_off_its_site_Å": 0.01, "largest_move_of_a_host_atom_Å": 0.12, "the_cell's_moment_μB": 3, "moment_on_the_guest_μB": 1.68, "highest_filled_orbital": {"eV": 0.64, "percent_on_the_guest": 49}, "lowest_empty_orbital": {"eV": 1.68, "percent_on_the_guest": 74}}, "-1": {"nearest_atoms_Å": {"Te": [2.64, 2.64, 2.69, 2.69]}, "guest_off_its_site_Å": 0.31, "largest_move_of_a_host_atom_Å": 0.28, "the_cell's_moment_μB": 2, "moment_on_the_guest_μB": 1.22, "highest_filled_orbital": {"eV": 1.51, "percent_on_the_guest": 73}, "lowest_empty_orbital": {"eV": 2.42, "percent_on_the_guest": 75}}}}, "HSE06": {"moments_and_shares": "Hirshfeld's and Voronoi's, in our DFT code", "nearest_atoms_of_the_replaced_atom_Å": {"Te": [2.79, 2.78, 2.79, 2.79]}, "by_charge": {"+2": {"nearest_atoms_Å": {"Te": [2.53, 2.54, 2.55, 2.55]}, "guest_off_its_site_Å": 0.1, "largest_move_of_a_host_atom_Å": 0.32, "the_cell's_moment_μB": 1, "moment_on_the_guest_μB": 0.49, "highest_filled_orbital": {"eV": 0.03, "percent_on_the_guest": 23}, "lowest_empty_orbital": {"eV": 1.04, "percent_on_the_guest": 36}}, "+1": {"nearest_atoms_Å": {"Te": [2.59, 2.59, 2.59, 2.59]}, "guest_off_its_site_Å": 0.02, "largest_move_of_a_host_atom_Å": 0.26, "the_cell's_moment_μB": 2, "moment_on_the_guest_μB": 1.13, "highest_filled_orbital": {"eV": 0.27, "percent_on_the_guest": 27}, "lowest_empty_orbital": {"eV": 1.33, "percent_on_the_guest": 36}}, "0": {"no_atom_moved_in_this_functional": true, "nearest_atoms_Å": {"Te": [2.67, 2.67, 2.67, 2.67]}, "guest_off_its_site_Å": 0.01, "largest_move_of_a_host_atom_Å": 0.12, "the_cell's_moment_μB": 3, "moment_on_the_guest_μB": 1.86, "highest_filled_orbital": {"eV": 0.52, "percent_on_the_guest": 29}, "lowest_empty_orbital": {"eV": 2.26, "percent_on_the_guest": 54}}, "-1": {"no_atom_moved_in_this_functional": true, "nearest_atoms_Å": {"Te": [2.64, 2.64, 2.69, 2.69]}, "guest_off_its_site_Å": 0.31, "largest_move_of_a_host_atom_Å": 0.28, "the_cell's_moment_μB": 2, "moment_on_the_guest_μB": 1.37, "highest_filled_orbital": {"eV": 1.38, "percent_on_the_guest": 51}, "lowest_empty_orbital": {"eV": 3.09, "percent_on_the_guest": 52}}}}, "DD-RSH-CAM": {"moments_and_shares": "Hirshfeld's and Voronoi's, in our DFT code", "nearest_atoms_of_the_replaced_atom_Å": {"Te": [2.78, 2.78, 2.78, 2.78]}, "by_charge": {"+2": {"nearest_atoms_Å": {"Te": [2.54, 2.54, 2.56, 2.56]}, "guest_off_its_site_Å": 0.11, "largest_move_of_a_host_atom_Å": 0.31, "the_cell's_moment_μB": 1, "moment_on_the_guest_μB": 0.59, "highest_filled_orbital": {"eV": -0.11, "percent_on_the_guest": 17}, "lowest_empty_orbital": {"eV": 1.5, "percent_on_the_guest": 34}}, "+1": {"nearest_atoms_Å": {"Te": [2.6, 2.6, 2.6, 2.61]}, "guest_off_its_site_Å": 0.02, "largest_move_of_a_host_atom_Å": 0.26, "the_cell's_moment_μB": 2, "moment_on_the_guest_μB": 1.31, "highest_filled_orbital": {"eV": 0.11, "percent_on_the_guest": 19}, "lowest_empty_orbital": {"eV": 1.7, "percent_on_the_guest": 34}}, "0": {"nearest_atoms_Å": {"Te": [2.68, 2.68, 2.69, 2.69]}, "guest_off_its_site_Å": 0.01, "largest_move_of_a_host_atom_Å": 0.1, "the_cell's_moment_μB": 3, "moment_on_the_guest_μB": 2.04, "highest_filled_orbital": {"eV": 0.3, "percent_on_the_guest": 21}, "lowest_empty_orbital": {"eV": 3.03, "percent_on_the_guest": 55}}, "-1": {"nearest_atoms_Å": {"Te": [2.66, 2.66, 2.72, 2.72]}, "guest_off_its_site_Å": 0.3, "largest_move_of_a_host_atom_Å": 0.25, "the_cell's_moment_μB": 2, "moment_on_the_guest_μB": 1.51, "highest_filled_orbital": {"eV": 1.26, "percent_on_the_guest": 48}, "lowest_empty_orbital": {"eV": 4.0, "percent_on_the_guest": 48}}}}}, "structure": {"host": {"relaxed_in": "r²SCAN+rVV10", "relaxed_by": "our DFT code", "cell": {"a": 6.458}, "sites": [["Mg", "3c", 0, 0.5, 0.5], ["Cd", "1a", 0, 0, 0], ["Te", "4e", 0.2529, 0.2529, 0.2529]], "starting_structure": "an ordered model of a disordered alloy, made by putting other elements into a structure from the Materials Project or the Crystallography Open Database and relaxing it with the learned potential PET-OMat"}, "defect_in_r²SCAN+rVV10": {"supercell_vectors_Å": [[6.458, -6.458, 6.458], [6.458, -6.458, -6.458], [6.458, 12.917, 0.0]], "the_16_nearest_atoms_from_the_guest_by_charge_Å": {"+2": [["Te", 1.5, 1.43, 1.53], ["Te", -1.51, -1.4, 1.54], ["Te", -1.62, 1.55, -1.29], ["Te", 1.62, -1.53, -1.3], ["Cd", -0.1, -3.2, -3.06], ["Cd", 0.09, 3.21, -3.05], ["Mg", -3.27, -0.05, -3.07], ["Mg", 3.28, 0.08, -3.07], ["Mg", -3.28, -3.2, 0.01], ["Cd", 0.04, -3.22, 3.29], ["Mg", 3.28, 3.23, 0.01], ["Cd", -0.04, 3.23, 3.29], ["Mg", 3.26, -0.09, 3.31], ["Mg", -3.27, 0.11, 3.31], ["Mg", 3.33, -3.31, 0.2], ["Mg", -3.33, 3.33, 0.21]], "+1, not settled": [["Te", 1.58, 1.57, 1.38], ["Te", -1.59, -1.56, 1.38], ["Te", -1.58, 1.57, -1.38], ["Te", 1.58, -1.58, -1.39], ["Mg", -3.2, -0.04, -3.12], ["Mg", 3.2, 0.04, -3.12], ["Mg", 3.21, -0.04, 3.12], ["Mg", -3.22, 0.04, 3.12], ["Cd", 0.05, 3.19, -3.16], ["Cd", -0.01, 3.23, 3.14], ["Cd", 0.01, -3.23, 3.13], ["Cd", -0.06, -3.2, -3.16], ["Mg", 3.3, 3.29, -0.1], ["Mg", -3.3, -3.29, -0.09], ["Mg", 3.3, -3.32, 0.05], ["Mg", -3.31, 3.32, 0.06]], "0": [["Te", -1.56, -1.53, 1.53], ["Te", 1.56, 1.53, 1.53], ["Te", 1.56, -1.53, -1.52], ["Te", -1.56, 1.53, -1.53], ["Mg", -3.2, 0.02, 3.2], ["Cd", 0.0, 3.2, 3.2], ["Mg", 3.2, 0.01, -3.2], ["Mg", -3.21, -0.02, -3.2], ["Mg", 3.2, -0.03, 3.21], ["Mg", 3.21, 3.2, -0.02], ["Mg", -3.2, -3.21, -0.02], ["Cd", 0.0, 3.2, -3.21], ["Mg", -3.2, 3.21, 0.01], ["Cd", 0.0, -3.22, 3.2], ["Cd", 0.0, -3.21, -3.21], ["Mg", 3.2, -3.22, 0.01]], "-1": [["Te", 1.69, 1.65, 1.18], ["Te", -1.69, -1.65, 1.19], ["Te", 1.5, -1.43, -1.71], ["Te", -1.5, 1.44, -1.71], ["Cd", 0.04, 3.18, 2.84], ["Cd", -0.03, -3.19, 2.84], ["Mg", -3.18, 0.0, 2.85], ["Mg", 3.19, 0.0, 2.85], ["Mg", 3.2, -3.17, -0.35], ["Mg", -3.19, 3.18, -0.35], ["Cd", 0.08, -3.13, -3.44], ["Cd", -0.08, 3.13, -3.44], ["Mg", -3.27, -3.3, -0.34], ["Mg", 3.28, 3.31, -0.34], ["Mg", -3.15, 0.02, -3.45], ["Mg", 3.15, -0.01, -3.45]]}}}, "notes": {"on all the methods": ["Charges from +3 to −3 were calculated, in a supercell of 48 atoms whose images lie 11.2 Å apart. There, at one mean-value k-point, away from Γ, VASP relaxed 71 defect structures with PBEsol, and then, with r²SCAN+rVV10, the best at each charge that the defect held. A relaxation stops, often at its first step in the second functional, once it is predicted to gain under 4 meV more in the first or 8 meV in the second (16 after its first step), and that gain is counted. One that runs out of steps may have up to 50 meV left. The size correction (after Kumagai and Oba) uses a static permittivity of 7.9. Of the structures in PBEsol, 40 began from random distortions, at charges of +3, +2, +1, 0, −1 and −2. Where PBEsol left other forms near the best there, the lowest few were relaxed in r²SCAN+rVV10 too. That stage found no clearly lower state that is counted.", "Only the nearest neighbours are listed, so longer bonds may be left out.", "Every value leaves out spin–orbit coupling, which in r²SCAN+rVV10 narrows the host's gap by 0.26 eV (11%). It is strong in the 5d shell of Ir, so any level or spin that involves that shell is less sure.", "The host was relaxed with its symmetry kept. On a coarser k-mesh that both codes took, VASP's gap with the supercell's PAW files differs from our DFT code's in HSE06 by −0.081 eV (−3.0%), and in DD-RSH-CAM by −0.085 eV (−2.5%). The conduction-band bottom is set by our DFT code's gap, so depths below it from VASP's cells would change by as much against VASP's own.", "DD-RSH-CAM's share of exact exchange comes from the electronic permittivity in r²SCAN, and wasn't made self-consistent. Fitted to the screening in the random-phase approximation on r²SCAN's bands, its inverse range is 1.11 Å⁻¹.", "The search can still miss a lower structure. In 91 settled defects of a random sample, twelve further random starting structures at each charge that they held lowered the least energy at some Fermi level by over 0.1 eV in 11, in r²SCAN's first supercell. The median of those falls was 0.4 eV (17% of the gap), and the largest 1.9 eV. Counting unstable charges too, 27 of 424 states fell by over 0.1 eV. This record's values include no such further random structures.", "To scale any error here, 0.1 eV is 3.6% of this crystal's gap in HSE06. The tests and other runs of ours that the methods' notes cite mostly used earlier builds of the programs."], "on r²SCAN+rVV10": ["Aligned by the mean electrostatic potential, HSE06's valence-band top lies 0.29 eV below r²SCAN+rVV10's, and its conduction-band bottom 0.06 eV above r²SCAN+rVV10's, whose gap is 2.40 eV with the supercell's settings. Unless it is said below, a deep level stays put while those edges move, so its depth changes by that edge's shift.", "With r²SCAN+rVV10, VASP also relaxed the states that are stable or nearly so in a larger supercell, of 96 atoms whose images lie 15.8 Å apart, and corrected them likewise. That changed their energies by −0.18 eV at +3, −0.05 eV at +2, 0.00 eV at +1, −0.01 eV at 0 and −0.01 eV at −1. The results include those changes, while the structures and the relaxation that follows a capture are the first cell's. Any other charge takes the change of the nearest one that was repeated. Counting from the valence-band top, the first cell alone gave (+2/+1) at 0.31 eV; (+1/0) at 0.88 eV; (0/−1) at 2.08 eV.", "At a charge of +1, with two unpaired electrons and 75% of the atoms' spin on one Ir, it has 4 Te at 2.62 Å, where Mg had 4 Te at 2.79 Å. At a charge of 0, with three unpaired electrons and 77% of the atoms' spin on one Ir, it has 4 Te at 2.67 Å, where Mg had 4 Te at 2.79 Å. At a charge of +2, with one unpaired electron and 69% of the atoms' spin on one Ir, it has 4 Te at 2.58 Å, where Mg had 4 Te at 2.79 Å. At a charge of −1, with two unpaired electrons and 83% of the atoms' spin on one Ir, it has 4 Te at 2.64 to 2.69 Å, where Mg had 4 Te at 2.79 Å, and lies 0.3 Å off the site.", "These energies put the crystal 1 meV per atom above its competing phases of other formulas, which is within the functional's error, so it is taken as level with them, which narrows the chemical potentials' range or fixes them.", "At a charge of +1 the defect can capture an electron from the conduction-band bottom, which frees 1.88 eV. The atoms then move, by 5.1 amu^½ Å in mass-weighted distance, and give 0.30 eV to phonons, so the emission peaks at 1.58 eV. Of that relaxation, 0.08 eV is the correction for the cell's size, mostly for the ions' polarisation beyond it. The motion and its forces are only those within the cell. By the forces that set off that motion, the phonons' mean energy is 19 meV, and so the Huang–Rhys factor is 16. That makes the band 0.18 eV wide at half its height in the cold, and 0.30 eV at 300 K. The two states' parabolas cross 2.1 eV up, which is the classical barrier to capture without light. Any error in HSE06's gap passes into these energies. Stiff modes rule the phonons' mean energy, so the Huang–Rhys factor is a lower bound. This isn't the light of a transition within Ir's own d or f shells, which wasn't calculated. In our tests of an earlier version of this method in GaN, emission peaks were 0.15 to 0.9 eV too low, or 4 to 26% of its gap.", "Where Ir has a partly filled d or f shell, its levels are less sure, since r²SCAN misplaces such a shell. The spin isn't settled, since in the first supercell, with no unpaired electrons the charge of +1 lies only about 0.10 eV higher than with two.", "With the Fermi level at the valence-band top, the formation energy is 11.73 eV at a charge of −3. By these runs that charge is never stable, and in a larger cell the defect may not keep it.", "The size correction reaches 1.7 eV in the first supercell, so the energy at a charge of +3 is less sure. HSE06 often makes so wide a gap too narrow, by a few tenths of an eV or, in the widest, by over 2 eV, so levels may lie further from one edge or both than is given, and one just inside the true gap may be missed. The edges' error also passes into the formation energies of charged states, and of those with a shallow or localised carrier.", "The chemical potentials rest on energies at 0 K in r²SCAN+rVV10, by our DFT code, of the elements, the host and any competing phases, each relaxed within its symmetry and searched for lower magnetic states in small cells. Those phases were picked from lists of known and predicted crystals by earlier calculations and learned potentials' estimates, so one may have been missed. Unmeasured cells that seem to be only the host with a little of the guest weren't counted."], "on HSE06": ["Our DFT code then relaxed the perfect cell and eight of the defect's structures in HSE06, on the same lattice but without dispersion forces. The perfect cell's atoms hardly moved. The valence-band top and the gap of 2.75 eV are HSE06's by our DFT code for the crystal's own cell, whose atoms were relaxed likewise, but on a k-mesh and with its symmetry kept. That hardly changed the gap.", "At each structure's end our DFT code searched for a lower electronic state, with the net spin free. The atoms were held in that search, so it can miss a state that is lower only once they have moved. For the states that count it found none more than 0.03 eV lower.", "With r²SCAN+rVV10, VASP also relaxed the states that are stable or nearly so in a larger supercell, of 96 atoms whose images lie 15.8 Å apart, and corrected them likewise. That changed their energies by −0.18 eV at +3, −0.05 eV at +2, 0.00 eV at +1, −0.01 eV at 0 and −0.01 eV at −1. HSE06 wasn't run in that cell, and its energies at those charges are given the same changes. Any other charge takes the change of the nearest one that was repeated.", "Counting from the valence-band top, the study from r²SCAN+rVV10's energies, in the same gap, has (+2/+1) at 0.36 eV; (+1/0) at 0.87 eV; (0/−1) at 2.08 eV.", "At a charge of +1, with two unpaired electrons and 57% of the atoms' spin on one Ir, it has 4 Te at 2.59 Å, where Mg had 4 Te at 2.79 Å. At a charge of +2, with one unpaired electron and 49% of the atoms' spin on one Ir, it has 4 Te at 2.54 Å, where Mg had 4 Te at 2.79 Å. At a charge of 0, with three unpaired electrons and 62% of the atoms' spin on one Ir, it has 4 Te at 2.67 Å, where Mg had 4 Te at 2.79 Å. At a charge of −1, with two unpaired electrons and 68% of the atoms' spin on one Ir, it has 4 Te at 2.64 to 2.69 Å, where Mg had 4 Te at 2.79 Å, and lies 0.3 Å off the site.", "The defect's own relaxation in HSE06 gained 0.03 eV at +3, 0.02 eV at +2, 0.01 eV at +1, 0.00 eV at 0, 0.00 eV at −1, 0.01 eV at −2 and 0.01 eV at −3.", "Of that relaxation, 0.09 eV is the correction for the cell's size, mostly for the ions' polarisation beyond it. The motion and its forces are only those within the cell. By the forces that set off that motion, the phonons' mean energy is 15 meV, and so the Huang–Rhys factor is 23. That makes the band 0.17 eV wide at half its height in the cold, and 0.32 eV at 300 K. The two states' parabolas cross 2.0 eV up, which is the classical barrier to capture without light. Any error in HSE06's gap passes into these energies. Stiff modes rule the phonons' mean energy, so the Huang–Rhys factor is a lower bound. This isn't the light of a transition within Ir's own d or f shells, which wasn't calculated. This hybrid's light, as it's calculated here, wasn't checked against measurement.", "Where Ir has a partly filled d or f shell, its levels are less sure, since its starting structures and spins come from semilocal functionals, and a hybrid too can misplace such a shell. That near the valence-band top, and at so high a charge, (+2/+1) may not lie in the gap at all, given the error of the correction for the cell's size.", "HSE06 often makes so wide a gap too narrow, by a few tenths of an eV or, in the widest, by over 2 eV, so levels may lie further from one edge or both than is given, and one just inside the true gap may be missed."], "on DD-RSH-CAM": ["Our DFT code then relaxed the perfect cell and eight of the defect's structures in DD-RSH-CAM, on the same lattice but without dispersion forces. The perfect cell's atoms moved by up to 0.01 Å, which gained 0.00 eV, and the defect's structures were given the same moves beforehand. The valence-band top and the gap of 3.36 eV are DD-RSH-CAM's by our DFT code for the crystal's own cell, whose atoms were relaxed likewise, but on a k-mesh and with its symmetry kept. That narrowed the gap by 0.01 eV. DD-RSH-CAM's share of exact exchange falls from 100% at short range to 18% at long range, which is the inverse of the crystal's electronic permittivity, and is half way between at 0.4 Å.", "At each structure's end our DFT code searched for a lower electronic state, with the net spin free. The atoms were held in that search, so it can miss a state that is lower only once they have moved. For the states that count it found none more than 0.03 eV lower.", "With r²SCAN+rVV10, VASP also relaxed the states that are stable or nearly so in a larger supercell, of 96 atoms whose images lie 15.8 Å apart, and corrected them likewise. That changed their energies by −0.18 eV at +3, −0.05 eV at +2, 0.00 eV at +1, −0.01 eV at 0 and −0.01 eV at −1. DD-RSH-CAM wasn't run in that cell, and its energies at those charges are given the same changes. Any other charge takes the change of the nearest one that was repeated.", "As the Fermi level rises through the gap, the defect's charge goes from +2 to +1, then 0, then −1. (+2/+1) lies 0.31 eV above the valence-band top and 3.05 eV below the conduction-band bottom. (+1/0) lies 0.76 eV above the valence-band top and 2.60 eV below the conduction-band bottom. (0/−1) lies 2.35 eV above the valence-band top and 1.00 eV below the conduction-band bottom.", "Counting from the valence-band top, the study from r²SCAN+rVV10's energies, in HSE06's gap of 2.8 eV, has (+2/+1) at 0.36 eV; (+1/0) at 0.87 eV; (0/−1) at 2.08 eV. That puts (+2/+1) 2.39 eV, (+1/0) 1.88 eV and (0/−1) 0.67 eV below HSE06's conduction-band bottom.", "At a charge of +1, with two unpaired electrons and 66% of the atoms' spin on one Ir, it has 4 Te at 2.60 Å, where Mg had 4 Te at 2.78 Å. At a charge of +2, with one unpaired electron and 59% of the atoms' spin on one Ir, it has 4 Te at 2.55 Å, where Mg had 4 Te at 2.78 Å. At a charge of 0, with three unpaired electrons and 68% of the atoms' spin on one Ir, it has 4 Te at 2.68 Å, where Mg had 4 Te at 2.78 Å. At a charge of −1, with two unpaired electrons and 75% of the atoms' spin on one Ir, it has 4 Te at 2.66 to 2.72 Å, where Mg had 4 Te at 2.78 Å, and lies 0.3 Å off the site.", "The defect's own relaxation in DD-RSH-CAM gained 0.05 eV at +3, 0.02 eV at +2, 0.00 eV at +1, 0.01 eV at 0, 0.01 eV at −1, 0.01 eV at −2 and 0.02 eV at −3.", "At a charge of −1 the defect can capture a hole from the valence-band top, which frees 2.35 eV. The atoms then move, by 6.2 amu^½ Å in mass-weighted distance, and give 0.36 eV to phonons, so the emission peaks at 2.00 eV. Of that relaxation, 0.09 eV is the correction for the cell's size, mostly for the ions' polarisation beyond it. The motion and its forces are only those within the cell. By the forces that set off that motion, the phonons' mean energy is 17 meV, and so the Huang–Rhys factor is 21. That makes the band 0.18 eV wide at half its height in the cold, and 0.32 eV at 300 K. The two states' parabolas cross 2.8 eV up, which is the classical barrier to capture without light. Any error in DD-RSH-CAM's gap passes into these energies. Stiff modes rule the phonons' mean energy, so the Huang–Rhys factor is a lower bound. This isn't the light of a transition within Ir's own d or f shells, which wasn't calculated. This hybrid's light, as it's calculated here, wasn't checked against measurement.", "Where Ir has a partly filled d or f shell, its levels are less sure, since its starting structures and spins come from semilocal functionals, and a hybrid too can misplace such a shell."]}, "run_times": ["HSE06 single point, with a search for lower states, in our DFT code, 2 runs (48 atoms): 219 to 561 s each on 8 vCPUs (AMD EPYC, Intel Xeon).", "HSE06 relaxation, with a search for lower states, in our DFT code, 9 runs (48 atoms): 130 to 2,421 s each on 8 vCPUs (AMD EPYC, Intel Xeon).", "HSE06 band edges of the host in our DFT code, 2 runs (8 atoms): 9 to 11 s each on 16 vCPUs (AMD EPYC).", "HSE06 relaxation of the host's own cell in our DFT code (8 atoms): 12 s on 8 vCPUs (Intel Xeon).", "DD-RSH-CAM single point, with a search for lower states, in our DFT code, 2 runs (48 atoms): 329 to 863 s each on 8 vCPUs (AMD EPYC, Intel Xeon).", "DD-RSH-CAM relaxation, with a search for lower states, in our DFT code, 9 runs (48 atoms): 253 to 3,178 s each on 8 vCPUs (AMD EPYC, Intel Xeon).", "DD-RSH-CAM band edges of the host in our DFT code, 2 runs (8 atoms): 10 to 13 s each on 16 vCPUs (AMD EPYC).", "DD-RSH-CAM relaxation of the host's own cell in our DFT code (8 atoms): 51 s on 8 vCPUs (Intel Xeon).", "HSE06 single point of a reference in our DFT code, 2 runs (1 to 2 atoms): 16 to 37 s each on 8 vCPUs (AMD EPYC, Intel Xeon).", "r²SCAN+rVV10 single point, with a search for lower states, in our DFT code, 5 runs (48 atoms): 95 to 510 s each on 8 vCPUs (AMD EPYC, Intel Xeon).", "r²SCAN+rVV10 single point of a reference in our DFT code, 2 runs (1 to 2 atoms): 10 to 14 s each on 8 vCPUs (Intel Xeon)."]}